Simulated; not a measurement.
{"formula": "La2Pt5B", "space_group": "I4mm", "property": "electric field gradients and quadrupole couplings", "method": {"name": "r²SCAN", "program": "dft", "known_error": "These runs use's own PAW data, which differ from the ground state's."}, "notes": ["The gradients are for atoms at rest. Vzz is the tensor's principal value of largest size. A coupling is the size of eQVzz/h, for the isotope's tabulated quadrupole moment Q (Stone, IAEA, INDC(NDS)-0833, 2021). A site's number counts its element's sites in the structure's order.", "Spin–orbit coupling is left out, which can move the gradients at and beside Pt. In our tests it moved some heavy elements' by next to nothing, and Bi's in Bi₂Se₃ by over half."], "caution": "Some of these results are doubtful; see the notes after them.", "structure": {"cell": {"a": 5.765, "c": 9.504}, "sites": [["La", "4b", 0, 0.5, 0], ["Pt", "2a", 0, 0, 0.0534], ["Pt", "8c", 0.2492, 0.2492, 0.2537], ["B", "2a", 0, 0, 0.8282]], "relaxed_in": "r²SCAN", "starting_structure": "a calculated one from the Alexandria database"}, "values": {"sites": {"La": {"Vzz_1e21_V_per_m2": 19.6, "asymmetry": 0.23, "isotope": "139La", "quadrupole_coupling_size_MHz": 97.4, "highest_NQR_line_MHz": 20.8}, "Pt1": {"Vzz_1e21_V_per_m2": -38.1, "asymmetry": 0.0, "Vzz_axis": "along c (towards a neighbouring B)"}, "Pt2": {"Vzz_1e21_V_per_m2": 31.8, "asymmetry": 0.53, "Vzz_axis": "at 80° to its shortest bond (to B)"}, "B": {"Vzz_1e21_V_per_m2": 0.05, "asymmetry": 0.0, "isotope": "11B", "quadrupole_coupling_size_MHz": 0.051, "highest_NQR_line_MHz": 0.026}}}, "ground_state": {"method": "r²SCAN", "program": "dft", "energy_above_hull_meV_per_atom": 72, "magnetic_order": "none"}, "notes_on_the_results": {"notes": ["By Löwdin's projections in the DFT code, Pt1's d orbitals hold 8.92 electrons, and dxy + dx²−y² − (dxz + dyz)/2 − dz² is +0.07, with z along the axis of Vzz; Pt2's d orbitals hold 8.98 electrons, and dxy + dx²−y² − (dxz + dyz)/2 − dz² is −0.13, with z along the axis of Vzz. These counts move charge from anions to cations, so they compare only between sites with like neighbours, and to about 0.03 electron. A positive imbalance makes Vzz more positive, but uneven p orbitals, which aren't counted, often outweigh it.", "The gradient at Pt1 and Pt2 is what is left of large parts that cancel.", "At La and B, a coarser mesh of k-points may change the gradient by up to a quarter, or by 0.04 × 10²¹ V/m² where it is small.", "We haven't compared a gradient at Pt1 and Pt2 with measurement, so the known error doesn't cover it."]}, "run_times": {"this_property": ["r²SCAN single point with electric field gradients (8 atoms, 2,400 k-points): 2.3 min on 4 vCPUs (Intel Xeon).", "r²SCAN single point with electric field gradients on a coarser k-mesh as a check (8 atoms, 11×11×11 k-mesh): 80 s on 4 vCPUs (Intel Xeon).", "r²SCAN single point (8 atoms, 600 k-points): 47 s on 4 vCPUs (Intel Xeon).", "Together these used 18 vCPU-minutes."]}}